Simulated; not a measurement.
{"formula": "IrSe2F", "space_group": "P3m1", "property": "Bader charges", "method": {"name": "r²SCAN+rVV10, with Bader's analysis of the density", "program": "our DFT code", "known_error": "In our tests on over 100 crystals, our DFT code's and VASP's mean charges of an element differed by 0.01 e in the median, and by about 0.3 e at most, in perchlorates, where our DFT code's match a calculation with all the electrons."}, "notes": ["Sites are numbered by element in the order of the structure's list, and are given only where an element's atoms differ by 0.05 e or more.", "A Bader charge is not an oxidation state: in a salt it's usually smaller, and in an alloy it also counts how the atoms share the space.", "Our own script averages the atoms' charges, and gives any maximum of the density on a bond between two like atoms of a non-metal or metalloid to those atoms.", "The values leave out spin–orbit coupling.", "The remaining notes are on the crystal's structure and ground state.", "In our tests on compounds of Rh, Ir, Pd, Pt or Au with oxygen or a halogen, the gap in r²SCAN+rVV10 was typically 30 to 50% narrower than HSE06's, which may itself be too wide.", "With spin–orbit coupling a gap in r²SCAN+rVV10 is usually too narrow, so it needn't be nearer the real one than the gap without."], "structure": {"cell": {"a": 3.787, "c": 6.425}, "sites": [["Ir", "1a", 0, 0, 0], ["Se", "1b", "1/3", "2/3", 0.1526], ["Se", "1c", "2/3", "1/3", 0.791], ["F", "1b", "1/3", "2/3", 0.4328]], "relaxed_in": "r²SCAN+rVV10", "starting_structure": "a calculated one from the Alexandria database"}, "values": {"mean_charges_e": {"Ir": 0.22, "Se": 0.2, "F": -0.62}, "charges_of_unlike_sites_e": {"Se1": 0.54, "Se2": -0.13}, "mean_basin_volumes_Å3": {"Ir": 18.6, "Se": 21.7, "F": 17.4}}, "ground_state": {"method": "r²SCAN+rVV10", "program": "our DFT code", "energy_above_hull_meV_per_atom": 139, "magnetic_order": "none"}, "run_times": {"this_property": ["Our DFT code, r²SCAN+rVV10 single point with Bader charges (4 atoms, 576 k-points): 10 s on 4 vCPUs (AMD EPYC)."]}}